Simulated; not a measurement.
{"formula": "MnRh12Pt3", "space_group": "P4/mmm", "property": "Bader charges", "method": {"name": "r²SCAN, with Bader's analysis of the density", "program": "our DFT code", "known_error": "In our tests on over 100 crystals, our DFT code's and VASP's mean charges of an element differed by 0.01 e in the median, and by about 0.3 e at most, in perchlorates, where our DFT code's match a calculation with all the electrons."}, "notes": ["Sites are numbered by element in the order of the structure's list, and are given only where an element's atoms differ by 0.05 e or more.", "A Bader charge is not an oxidation state: in a salt it's usually smaller, and in an alloy it also counts how the atoms share the space.", "Our own script averages the atoms' charges, and gives any maximum of the density on a bond between two like atoms of a non-metal or metalloid to those atoms.", "Electrons between the atoms, as in an electride, count as an atom's unless the density has a maximum there.", "The values leave out spin–orbit coupling.", "The remaining notes are on the crystal's structure and ground state.", "r²SCAN can give a metal moments that are too large, or that the real one lacks, and can choose the wrong order."], "values": {"mean_charges_e": {"Mn": 0.9, "Rh": 0.0, "Pt": -0.3}, "charges_of_unlike_sites_e": {"Rh1": -0.25, "Rh2": 0.11, "Rh3": 0.08, "Rh4": -0.11, "Rh5": 0.1}, "mean_basin_volumes_Å3": {"Mn": 9.9, "Rh": 13.9, "Pt": 15.7}}, "structure": {"cell": {"a": 3.827, "c": 15.312}, "sites": [["Mn", "1a", 0, 0, 0], ["Rh", "1c", 0.5, 0.5, 0], ["Rh", "1d", 0.5, 0.5, 0.5], ["Rh", "2h", 0.5, 0.5, 0.2487], ["Rh", "4i", 0, 0.5, 0.1229], ["Rh", "4i", 0, 0.5, 0.3745], ["Pt", "1b", 0, 0, 0.5], ["Pt", "2g", 0, 0, 0.2496]], "relaxed_in": "r²SCAN", "starting_structure": "a calculated one from the Alexandria database"}, "ground_state": {"method": "r²SCAN", "program": "our DFT code", "energy_above_hull_meV_per_atom": 61, "magnetic_order": "ferromagnetic"}, "run_times": {"this_property": ["Our DFT code, r²SCAN single point with Bader charges (16 atoms, 1,152 k-points, spin-polarised): 6.0 min on 16 vCPUs (Intel Xeon)."]}}